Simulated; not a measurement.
{"formula": "AgIn5Se8", "space_group": "P-42m", "property": "point defect", "of": {"defect": "F on Se's site", "site": ["Se", "4n", 0.2754, 0.2754, 0.8836]}, "method": {"name": "HSE06 supercell at one k-point, with the atoms held where r²SCAN+rVV10 left them after a search in PBEsol, and corrected for its size", "program": "VASP 6.6.1, with our DFT code for the band gap and the permittivities, and pydefect 0.10.1 for the correction"}, "notes": ["Charges from +1 to −1 were calculated, in a supercell of 56 atoms whose images lie 11.6 Å apart. There, at one mean-value k-point, away from Γ, VASP relaxed twelve defect structures with PBEsol, and then, with r²SCAN+rVV10, the best at each charge that the defect held. A relaxation stops, often at its first step in the second functional, once it is predicted to gain under 4 meV more in the first or 8 meV in the second, and that gain is counted. One that runs out of steps may have up to 50 meV left. The size correction (after Kumagai and Oba) uses a static permittivity of 10.4 to 11.5 by axis. Of two sites it is on the one that is lowest at a charge of +1, by 0.66 eV in PBEsol. Its other charges were started only there, and on another site its levels may differ.", "Only the nearest neighbours are listed, so longer bonds may be left out.", "A shallow level's depth isn't the hybrid's own, since the model takes its mass and permittivity from the study in r²SCAN.", "The remaining notes are on the crystal's structure and ground state.", "A real form can lie above another if it is made at high pressure or temperature. DFT can also misrank two forms, as r²SCAN puts rutile above anatase, and hcp Co above bcc.", "r²SCAN+rVV10 puts Cu's and Ag's filled d levels too high, so such a compound's gap is typically 0.6 to 1.1 eV too narrow, and can close."], "caution": "Some of these results are doubtful; see the notes after them.", "values": {"host_band_gap_eV": 1.18, "stable_charges": [1, 0], "transition_levels": [{"charges": "+1/0", "above_valence_band_eV": 1.17, "below_conduction_band_eV": 0.02, "kind": "shallow donor"}]}, "structure": {"cell": {"a": 5.799, "c": 11.761}, "sites": [["Ag", "1a", 0, 0, 0], ["In", "1b", 0.5, 0.5, 0.5], ["In", "4m", 0, 0.5, 0.2453], ["Se", "4n", 0.225, 0.225, 0.3883], ["Se", "4n", 0.2754, 0.2754, 0.8836]], "relaxed_in": "r²SCAN+rVV10", "starting_structure": "a measured one from the Crystallography Open Database"}, "ground_state": {"method": "r²SCAN+rVV10", "program": "our DFT code", "energy_above_hull_meV_per_atom": 6, "magnetic_order": "none"}, "notes_on_the_results": {"notes": ["VASP then ran HSE06 on three of the defect's structures and on the perfect cell, with the atoms held. Those are the states that were stable in r²SCAN or might become so, and the hybrid hasn't tested any other charge. The valence-band top is the perfect cell's highest level, moved by r²SCAN's step from its k-point to the true top, and the gap of 1.2 eV is HSE06's by our DFT code.", "As the Fermi level rises through the gap, the defect's charge goes from +1 to 0. (+1/0) is shallow: no deeper state of its electron was found, and a hydrogen-like model with a calculated band mass of 0.14 free-electron masses binds it by roughly 0.016 eV. No negative state was found to be stable in the gap (though the crossing (+1/−1) lies only 0.23 eV inside the conduction band).", "Counting from the valence-band top, the study from r²SCAN+rVV10's energies, in the same gap, has (+1/0) shallow, about 0.016 eV from the conduction-band bottom by a hydrogen-like model.", "At a charge of +1, it has 2 In at 2.17 Å, where Se had 2 In at 2.56 Å and 1 Ag at 2.64 Å (of which 1 Ag is now 3.90 Å away), and lies 1.1 Å off the site.", "In HSE06 some of the charge is in a band at a charge of 0, so that state is left out.", "These further numbers aren't settled. A state at a charge of 0 isn't counted, since some of the charge is in a band. If it is counted, then by HSE06's own states, at +1, 0 and −1, (+1/0) lies 0.43 eV inside the conduction band. The energy of so spread an electron depends on the cell. At its one k-point, the perfect crystal's lowest empty level lies 0.77 eV above the conduction-band bottom, and the electron gains up to 0.08 eV by exchange with itself.", "The remaining notes are on the crystal's structure and ground state.", "The crystal lies 6 meV per atom above another structure of this formula, one built by analogy with a form of AgIn₅S₈, in space group F-43m."], "on_the_method": {"known_error": "Twenty donors' levels were 0.13 eV from measured ones on average, but the eight deeper than 0.1 eV were 0.3 off and the worst 1.2."}}, "run_times": {"this_property": ["Our DFT code, r²SCAN single point, 2 runs (14 atoms): 17 s (32 k-points) and 29 s (100 k-points) on 4 vCPUs (AMD EPYC).", "Our DFT code, r²SCAN single point with band energies (14 atoms, 64 k-points, bands at 59 k-points): 21 s on 16 vCPUs (AMD EPYC).", "Our DFT code, r²SCAN single point with band energies (14 atoms, 64 k-points, bands at 14 k-points): 31 s on 4 vCPUs (AMD EPYC).", "Our DFT code, HSE06 single point with band energies (14 atoms, 75 k-points, bands at 2 k-points): 4.1 min on 16 vCPUs (AMD EPYC).", "Our DFT code, r²SCAN single point with band energies (14 atoms, 75 k-points, bands at 4 k-points): 15 s on 4 vCPUs (AMD EPYC).", "Our DFT code, r²SCAN DFPT Γ-point phonons, permittivity and Born charges with their ground state (14 atoms, 100 k-points, 405-point k-mesh for the density and further k-points of its own for the field's response): 4.1 min on 16 vCPUs (AMD EPYC).", "pydefect, finite-size charge corrections, 16 runs: 2 to 4 s each on 4 vCPUs (AMD EPYC), summing to 47 s.", "Its runs, timed or not, include those on the perfect crystal, and the semilocal search for the defect's structures."]}}